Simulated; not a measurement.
{"formula": "Li3NiCo2O6", "space_group": "C2/m", "property": "electric field gradients and quadrupole couplings", "method": {"name": "r²SCAN+U (U = 2.4 eV on Ni and 2.3 eV on Co)", "program": "our DFT code", "known_error": "In our tests on 74 crystals, none a known magnet or with a U, 83 quadrupole couplings lay typically 10% from the measured ones, but small ones can be far off, and in four salts with nearly degenerate d orbitals Fe's Mössbauer splittings were mostly 1.6 to 3 times too large."}, "notes": ["The gradients are for atoms at rest. Vzz is the tensor's principal value of largest size. A coupling is the size of eQVzz/h, for the isotope's tabulated quadrupole moment Q (Stone, IAEA, INDC(NDS)-0833, 2021). A site's number counts its element's sites in the structure's order.", "The gradient at Ni is less sure than the known error says. In our repeats of gradients over 0.3 × 10²¹ V/m² that passed our other checks, our DFT code's and VASP's sizes differed by over a quarter at 17 of 48 sites of Ni and 12 of 44 of Ir, against 4% of all others.", "The gradients are those of the magnetic state, whose order, uneven filling of the orbitals or slight distortion can give a site a gradient or an asymmetry that the structure's symmetry forbids. Where it makes a site's atoms differ, the largest is given. An NQR line leaves out the hyperfine field of that order, which would split it.", "The remaining notes are on the crystal's structure and ground state.", "In our tests on oxides, the gap in r²SCAN with a U missed measured ones by 0.5 eV on average, and was about as often too wide as too narrow.", "r²SCAN+U can choose the wrong magnetic order, or give one to a crystal that really has none."], "caution": "The crystal's structure or ground state is in some doubt; see the notes after the results.", "structure": {"cell": {"a": 12.619, "b": 2.8, "c": 5.675, "beta": 103.72}, "sites": [["Li", "2c", 0, 0, 0.5], ["Li", "4i", 0.328, 0, 0.159], ["Ni", "2a", 0, 0, 0], ["Co", "4i", 0.3308, 0, 0.6679], ["O", "4i", 0.1672, 0, 0.1028], ["O", "4i", 0.1741, 0, 0.5658], ["O", "4i", 0.4877, 0, 0.7648]], "relaxed_in": "r²SCAN+U (U = 2.4 eV on Ni and 2.3 eV on Co)", "starting_structure": "a calculated one from the Materials Project"}, "values": {"sites": {"Li1": {"Vzz_1e21_V_per_m2": -0.016, "asymmetry": 0.66, "isotope": "7Li", "quadrupole_coupling_size_MHz": 0.016, "highest_NQR_line_MHz": 0.008}, "Li2": {"Vzz_1e21_V_per_m2": 0.02, "asymmetry": 0.44, "isotope": "7Li", "quadrupole_coupling_size_MHz": 0.02, "highest_NQR_line_MHz": 0.01}, "Ni": {"Vzz_1e21_V_per_m2": -10.5, "asymmetry": 0.08, "isotope": "61Ni", "quadrupole_coupling_size_MHz": 41.2, "highest_NQR_line_MHz": 20.6}, "Co": {"Vzz_1e21_V_per_m2": 1.96, "asymmetry": 0.21, "Vzz_axis": "towards a neighbouring O", "isotope": "59Co", "quadrupole_coupling_size_MHz": 19.9, "highest_NQR_line_MHz": 4.24}, "O1": {"Vzz_1e21_V_per_m2": -4.45, "asymmetry": 0.54, "isotope": "17O", "quadrupole_coupling_size_MHz": 2.76, "highest_NQR_line_MHz": 0.787}, "O2": {"Vzz_1e21_V_per_m2": -2.22, "asymmetry": 0.32, "isotope": "17O", "quadrupole_coupling_size_MHz": 1.37, "highest_NQR_line_MHz": 0.404}, "O3": {"Vzz_1e21_V_per_m2": -3.62, "asymmetry": 0.0, "isotope": "17O", "quadrupole_coupling_size_MHz": 2.24, "highest_NQR_line_MHz": 0.672}}}, "ground_state": {"method": "r²SCAN+U", "program": "our DFT code", "energy_above_hull_meV_per_atom": 12, "magnetic_order": "ferromagnetic", "kind_of_order_is_decided_in_this_method": false}, "notes_on_the_results": {"notes": ["By Löwdin's projections, Co's d orbitals hold 7.28 electrons, and dxy + dx²−y² − (dxz + dyz)/2 − dz² is +0.03, with z along the axis of Vzz. These counts move charge from anions to cations, so they compare only between sites with like neighbours, and to about 0.03 electron. A positive imbalance makes Vzz more positive, but uneven p orbitals, which aren't counted, often outweigh it.", "The remaining notes are on the crystal's structure and ground state.", "The crystal's relaxation began in space group C2/m with 24 atoms in the primitive cell, and ended within 0.03 Å of a smaller cell in that group.", "Another structure of this formula, one from the Materials Project in space group P-1, lies 7 meV per atom below the crystal.", "The magnetic order is undecided, since the lowest states are too close to rank with confidence.", "The gap depends on the order: in r²SCAN+U and on the same k-points, another state, with opposed spins and no net moment, has a gap that is 0.30 eV wider.", "The electrons with a U may settle in several states, and this is the lowest that a search found in this cell."]}, "run_times": {"this_property": ["Our DFT code, r²SCAN+U single point with electric field gradients (24 atoms, 240 k-points, spin-polarised): 75 s on 16 vCPUs (Intel Xeon).", "Our DFT code, r²SCAN+U single point (24 atoms, 240 k-points, spin-polarised): 1.7 min on 16 vCPUs (Intel Xeon).", "Together these used 47 vCPU-minutes."]}}